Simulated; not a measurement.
{"formula": "SrIr4Si3", "space_group": "P4/mmm", "property": "orbital make-up of the electronic states", "method": {"name": "r²SCAN, with Löwdin's projections of the states", "program": "our DFT code", "known_error": "In our tests on 61 crystals, our DFT code and VASP agreed within 0.05 eV on a centre and 1 point on a share nine times in ten, but another choice of orbitals often changes a share by 10 to 60% of itself, and typically moves a centre by 0.1 eV, or by 0.3 for an early metal's d and 0.7 for a metal's p."}, "notes": ["Our DFT code projects the states on free atoms' orbitals, made orthogonal by Löwdin's method, and our own script averages over energy, so counts and shares are approximate.", "A shell's centre is the mean energy of the middle 80% of its filled states, over all its element's atoms, and its marks are the means around their 10% and 90% points. Its count includes its share of the bonds, so a formally empty shell has one too.", "Energies are from the Fermi level, and states are counted down to −12 eV, or −17 for Si 3p. A shell may have gaps between its marks, so its centre is a mean and needn't be a level. Weight in a distant band can pull a mark far out, and the centre too.", "Densities of states are of both spins, and are converged to about 5%, except beside narrow peaks and in dips. Those at the Fermi level are averaged over about 0.1 eV, so beside a steep edge they take in its tail.", "The rest of the states lies in shells that aren't named, such as most elements' outer s, or in no orbital, as between the atoms. Most metals' empty p shells aren't projected on, so their neighbours' counts and shares take in part of that weight.", "The empty d shell of Sr is projected on for the shares, and not for the counts.", "The d shell of Sr is wide enough to take in part of the neighbours' states, so its weight at the Fermi level can be too high.", "These states are calculated without spin–orbit coupling, which would split Ir 5d."], "structure": {"cell": {"a": 4.061, "c": 8.043}, "sites": [["Sr", "1a", 0, 0, 0], ["Ir", "4i", 0, 0.5, 0.3227], ["Si", "1b", 0, 0, 0.5], ["Si", "2h", 0.5, 0.5, 0.1752]], "relaxed_in": "r²SCAN", "starting_structure": "a calculated one from the Alexandria database"}, "values": {"filled_shells": {"Ir 5d": {"electrons_per_atom": 8.2, "centre_eV": -3.05, "lower_mark_eV": -5.8, "upper_mark_eV": -0.9}, "Si 3p": {"electrons_per_atom": 2.9, "centre_eV": -4.22, "lower_mark_eV": -6.6, "upper_mark_eV": -1.3}}, "states_at_the_fermi_level_per_eV_per_atom": 0.35, "mean_states_per_eV_per_atom_in_ranges_from_the_fermi_level": {"−1.5 to 0 eV": 0.72, "−0.3 to 0 eV": 0.36, "0 to 0.3 eV": 0.35, "0 to 1.5 eV": 0.24}, "shares_at_the_fermi_level_percent": {"Ir 5d": 47, "Si 3p": 23, "Sr 4d": 10, "the rest": 20}, "states_at_the_fermi_level_per_eV_per_atom_of_its_element": {"Sr 4d": 0.27, "Ir 5d": 0.33, "Si 3p": 0.21}}, "ground_state": {"method": "r²SCAN", "program": "our DFT code", "energy_above_hull_meV_per_atom": 28, "magnetic_order": "none"}, "notes_on_the_results": {"notes": ["Within 1.5 eV of the Fermi level the density of states, per eV and atom and averaged over about 0.1 eV, is highest (1.06) at −1.10 eV. Within 1.5 eV of the Fermi level it is lowest (0.17) at +0.90 eV."]}, "run_times": {"this_property": ["Our DFT code, r²SCAN single point with density of states, 2 runs (8 atoms, 405 k-points, 2,048-point k-mesh for the density of states): 35 to 36 s each on 4 vCPUs (AMD EPYC).", "Of these, the runs added for the analysis of the shells (methods run: r²SCAN) used 2.4 vCPU-minutes.", "Of these, the runs added for the analysis of the Fermi level (methods run: r²SCAN) used 2.3 vCPU-minutes.", "A calculation may also rest on runs that weren't added for it."]}}